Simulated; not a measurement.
{"formula": "C20H30Cl2MnN8O4", "space_group": "P-1", "property": "refractive index and optical absorption", "method": {"name": "r²SCAN+rVV10 by independent particles, moved to HSE06's gap, without excitons, local fields, phonons or spin–orbit coupling", "program": "dft", "known_error": "We have no test on magnets, and in our tests on 54 other crystals with direct gaps over 1.2 eV, it missed the refractive index measured below the gap by 3% on average."}, "notes": ["The onsets share the error of HSE06's gap. We have no test on such magnets, and in our tests on 44 magnetic insulators of 3d metals HSE06 missed the measured gap by 0.7 eV on average.", "The remaining notes are on the crystal's structure and ground state.", "Without a U, the gap in r²SCAN+rVV10 of a compound with moments on an open d shell can be several times too narrow.", "r²SCAN+rVV10 can choose the wrong magnetic order, or give one to a crystal that really has none."], "caution": "Some of these results are doubtful; see the notes after them.", "structure": {"cell": {"a": 7.409, "b": 8.881, "c": 9.701, "alpha": 75.44, "beta": 86.16, "gamma": 86.64}, "sites": [["Mn", "1a", 0, 0, 0], ["C", "2i", 0.0151, 0.672, 0.7302], ["C", "2i", 0.0653, 0.4849, 0.1985], ["C", "2i", 0.1212, 0.2186, 0.3595], ["C", "2i", 0.2042, 0.6581, 0.6533], ["C", "2i", 0.237, 0.5153, 0.5956], ["C", "2i", 0.2411, 0.7204, 0.8718], ["C", "2i", 0.2541, 0.8046, 0.5384], ["C", "2i", 0.3331, 0.7676, 0.9778], ["C", "2i", 0.3737, 0.889, 0.1388], ["C", "2i", 0.4911, 0.2681, 0.9818], ["O", "2i", 0.0603, 0.2031, 0.0771], ["O", "2i", 0.492, 0.6117, 0.7678], ["N", "2i", 0.0644, 0.7402, 0.8487], ["N", "2i", 0.2508, 0.8667, 0.0548], ["N", "2i", 0.3253, 0.651, 0.7733], ["N", "2i", 0.47, 0.1909, 0.8799], ["H", "2i", 0.031, 0.4349, 0.867], ["H", "2i", 0.0757, 0.0998, 0.3899], ["H", "2i", 0.1089, 0.5406, 0.278], ["H", "2i", 0.1398, 0.2559, 0.4564], ["H", "2i", 0.1517, 0.5267, 0.5058], ["H", "2i", 0.1847, 0.4654, 0.1323], ["H", "2i", 0.1701, 0.8178, 0.4475], ["H", "2i", 0.2071, 0.4072, 0.6738], ["H", "2i", 0.2515, 0.2216, 0.2999], ["H", "2i", 0.2358, 0.9087, 0.5792], ["H", "2i", 0.3776, 0.5091, 0.5562], ["H", "2i", 0.3548, 0.9634, 0.2115], ["H", "2i", 0.3514, 0.1822, 0.8321], ["H", "2i", 0.396, 0.7913, 0.5033], ["H", "2i", 0.3842, 0.3385, 0.0177], ["Cl", "2i", 0.1296, 0.113, 0.7499]], "relaxed_in": "r²SCAN+rVV10", "starting_structure": "a measured one from the Crystallography Open Database"}, "values": {"refractive_index_at_long_wavelengths": 1.69, "electronic_permittivity": 2.86, "refractive_index_at_589_nm": 1.74, "refractive_index_at_589_nm_by_polarisation": {"at 40° from b": 1.54, "at 25° from c": 1.75, "at 24° from a": 1.91}, "birefringence_at_long_wavelengths": 0.309, "birefringence_at_589_nm": 0.373, "abbe_number": null, "onset_of_direct_absorption_at_1_per_μm_eV": 2.45, "onset_above_band_gap_eV": 0.1, "onset_of_direct_absorption_at_10_per_μm_eV": 3.9, "direct_absorption_at_589_nm_per_μm": 0, "efficiency_of_an_ideal_solar_cell_0.5_μm_thick_by_direct_absorption_percent": 3.3}, "ground_state": {"method": "r²SCAN+rVV10", "program": "dft", "energy_above_hull_meV_per_atom": 276, "magnetic_order": "antiferromagnetic"}, "notes_on_the_results": {"notes": ["Every transition is moved up by 1.74 eV, which makes the least direct gap 2.36 eV, as in HSE06. That is also its band gap.", "The transition across r²SCAN+rVV10's least direct gap is forbidden or nearly so: its Kane energy 2|p|²/m is under 0.01 eV. No transition at that point up to 3.0 eV higher has a mean Kane energy of 1 eV.", "Some polarisation reaches 1 per μm at 2.37 eV, and each has done so by 4.11 eV. But they don't all reach it at once until 5.52 eV.", "Up to 9 eV, the mean ε₂, smoothed by 0.1 eV, has peaks of 2.1 at 4.0 eV, 0.82 at 4.7 eV, 2.7 at 5.9 eV and 0.94 at 7.5 eV.", "The mean index rises by 0.0120 from 656 to 486 nm, for an Abbe number of 61.6, which doesn't count, since the crystal absorbs at or near those wavelengths.", "Sunlight (AM1.5G) offers 8.1 mA/cm² above the band gap of 2.36 eV, of which a film 500 nm thick on a mirror, with no reflection at its front, absorbs 1.8. With only the radiative loss of a perfect absorber with that gap, a film's efficiency would be 3.3%. That is as uncertain as the absorption near the edge.", "The shift exceeds the gap that it corrects, so the strength of the absorption near the edge is uncertain. Where that absorption is strong, the index is uncertain too, even at long wavelengths. In a magnet one shift for all transitions is crude, and those within an ion's own shell, which colour many such crystals, are missing.", "The remaining notes are on the crystal's structure and ground state.", "The spins lie 7.4 Å or more apart and hardly couple, so they would be paramagnetic at all but the lowest temperatures."]}, "run_times": {"this_property": ["HSE06 single point with band energies (130 atoms, 8 k-points, bands at 1 k-point, spin-polarised): 91 s on 32 vCPUs (AMD EPYC).", "r²SCAN+rVV10 single point with independent-particle optics (130 atoms, 36 k-points, 18-point k-mesh for the optics, 516 bands, k·p interpolation between the k-points, spin-polarised): 4.0 min on 16 vCPUs (AMD EPYC).", "r²SCAN+rVV10 single point with independent-particle optics (130 atoms, 36 k-points, 1 k-point for the optics, 163 empty bands, spin-polarised): 7.3 min on 16 vCPUs (AMD EPYC).", "Together these used 3.8 vCPU-hours."]}}